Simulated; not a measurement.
{"formula": "Y5.333Sc0.667WO12", "space_group": "R-3", "property": "random alloy", "of": {"alloy": "(Y1-xScx)6WO12", "x": 0.111}, "method": {"name": "r²SCAN on a special quasirandom cell of 114 atoms, at 0 K and without the entropy of mixing; the gap is HSE06's without spin–orbit coupling, self-consistent on one k-point, plus what a dense mesh adds in the end members, and with degenerate band edges averaged", "program": "The DFT code, and icet 4.0 for the arrangement"}, "notes": ["The gap with spin–orbit coupling is HSE06's, less the 0.09 eV that the coupling takes from the end members' gaps in r²SCAN, in proportion.", "In our tests two codes' mixing energies differed by up to 1.3 meV per atom, which here would be 0.04 eV in the interaction parameter.", "The cell holds only 4 Sc atoms, so it is a rough stand-in for a random alloy.", "The formation energy is relative to hcp Y (ferromagnetic in r²SCAN, unlike the real metal; the moments lower that metal by about 40 meV per Y atom), hcp Sc (ferromagnetic in r²SCAN, unlike the real metal; the moments lower that metal by about 40 meV per Sc atom), bcc W and O₂ molecules.", "Coordinates of k are in the reciprocal axes of the conventional cell."], "caution": "Some of these results are doubtful; see the notes after them.", "values": {"band_gap_eV": 4.58, "band_gap_with_spin_orbit_eV": 4.49, "gap_type": null, "bowing_at_this_x_eV": null, "end_members_gaps_in_this_structure_eV": {"Y6WO12": 4.56, "Sc6WO12": 4.68}, "mixing_energy_meV_per_atom": 4.9, "interaction_parameter_eV_per_shared_site": 0.157, "formation_energy_eV_per_atom": -3.615, "density_g_per_cm3": 5.79, "volume_Å3_per_atom": 13.29, "volume_above_vegards_law_percent": 0.3}, "structure": {"cell": {"a": 9.719, "c": 9.261}, "sites": [[{"Y": 0.889, "Sc": 0.111}, "18f", 0.0405, 0.2533, 0.6436], ["W", "3a", 0, 0, 0], ["O", "18f", 0.0306, 0.2228, 0.3997], ["O", "18f", 0.0359, 0.1822, 0.8868]], "relaxed_in": "r²SCAN", "starting_structure": "one between the relaxed Y6WO12 and Sc6WO12, both begun in the structure of Y6WO12, which is a measured one from the Crystallography Open Database"}, "ground_state": {"method": "r²SCAN", "program": "dft", "energy_above_hull_meV_per_atom": 8}, "notes_on_the_results": {"notes": ["The valence top has only 43% of its weight near k = (0.47, −0.4, 0.17), unlike an end member's, so the gap counts as neither direct nor indirect. It may be narrower in a larger cell.", "The bowing has no value, since a band edge is unlike the end members'. Taken as they stand, the gaps would give 0.04 eV.", "That figure is of the gap from near k = (0.47, −0.4, 0.17) to near k = (0.02, 0.92, 0.04), which is 4.56 eV in Y6WO12 and 4.81 in Sc6WO12.", "Among measured and predicted phases the hull is of Y6WO12 (R-3), Sc2O3 (Ia-3) and Y2WO6 (P2/c), and lies 3 meV per atom below the end members in this structure, from which the mixing energy is taken.", "The structure is the supercell's average, in Y6WO12's symmetry, and the atoms lie up to 0.28 Å from its sites. A learned potential took the relaxation's first steps, and DFT finished it."], "on_the_method": {"known_error": "In our tests on 35 oxides of early transition metals to which it gave over 4 eV, HSE06's gap was always wider than the measured one, mostly an edge of absorption, by 1.0 eV on average."}}, "run_times": {"this_property": ["r²SCAN single point (19 atoms, 54 k-points, spin-polarised): 3 s on one H100 GPU.", "r²SCAN single point, 2 runs (19 atoms): 7 s (3×3×3 k-mesh) and 14 s (160 k-points) on 4 vCPUs.", "r²SCAN relaxation (19 atoms, 54 k-points, 5 steps): 10 s on 16 vCPUs (AMD EPYC).", "r²SCAN single point with band energies, 2 runs (19 atoms, 54 k-points): 7 s (bands at 63 k-points) and 8 s (bands at 53 k-points) on 16 vCPUs (AMD EPYC).", "r²SCAN single point with band energies (19 atoms, 54 k-points, bands at 15 k-points): 10 s on 4 vCPUs (AMD EPYC).", "r²SCAN+SOC single point with band energies (19 atoms, 3×3×3 k-mesh, bands at 12 k-points): 10 s on 16 vCPUs (AMD EPYC).", "The learned potential PET-MAD, first guess at the structure, which DFT may not use (19 atoms): 11 s on 4 vCPUs (Intel Xeon).", "r²SCAN single point, 4 runs (19 atoms): from 11 s (48 k-points) to 16 s (54 k-points, spin-polarised) on 4 vCPUs (AMD EPYC), summing to 55 s.", "r²SCAN relaxation, 2 runs (5 steps): 8 s (19 atoms, 54 k-points) and 68 s (114 atoms, 2×2×2 k-mesh) on 16 vCPUs (AMD EPYC).", "r²SCAN single point with band energies, 3 runs: from 8 s (19 atoms, 54 k-points, bands at 49 k-points) to 58 s (114 atoms, 1 k-point, bands at 14 k-points) on 16 vCPUs (AMD EPYC), summing to 76 s.", "r²SCAN single point with band energies, 4 runs (19 atoms): from 6 s (6 k-points, bands at 6 k-points) to 9 s (54 k-points, bands at 15 k-points) on 4 vCPUs (AMD EPYC), summing to 31 s.", "The learned potential PET-MAD, relaxations of the shaken end members, with the choice of their supercell (114 atoms): 44 s on 4 vCPUs (Intel Xeon).", "HSE06 single point with band energies, 4 runs (19 atoms, bands at 6 k-points): from 20 s to 34 s (both of those: 6 k-points) on 16 vCPUs (AMD EPYC), summing to 1.7 min.", "icet and the learned potential PET-MAD, search for a special quasirandom structure, and its relaxation to start DFT from (114 atoms): 2.0 min on 4 vCPUs (AMD EPYC).", "r²SCAN+SOC single point with band energies (19 atoms, 6 k-points, bands at 6 k-points): 8 s on 16 vCPUs (AMD EPYC).", "r²SCAN+SOC single point with band energies (19 atoms, 6 k-points, bands at 6 k-points): 17 s on 4 vCPUs (AMD EPYC).", "HSE06 single point with unfolded bands (114 atoms, 1 k-point, bands at 6 k-points): 43 min on 16 vCPUs (AMD EPYC).", "Together these used 13 vCPU-hours and 3 s of an H100.", "Of these, the runs added for a random alloy's supercell (methods run: r²SCAN, a learned potential, HSE06, r²SCAN+SOC) used 13 vCPU-hours and 3 s of an H100.", "A calculation may also rest on runs that weren't added for it.", "Its runs, timed or not, include those on its pure end members."]}}